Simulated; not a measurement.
{"formula": "InSn5Te6", "space_group": "C2/m", "property": "Mössbauer parameters", "of": {"nucleus": "119Sn"}, "method": {"name": "r²SCAN+rVV10", "program": "dft", "known_error": "In our tests its isomer shifts missed 27 measured ones by 0.12 mm/s on average, and its splittings were typically a quarter off, and too large for tin(II)."}, "notes": ["The parameters are for atoms at rest. Velocities are for the γ ray of 23.87 keV. The splitting has the sign of eQVzz, for the excited level's tabulated quadrupole moment Q of −132 mb (Stone, IAEA, INDC(NDS)-0833, 2021). A site's number counts its element's sites in the structure's order.", "The isomer shift is against CaSnO₃ or SnO₂, from the density at the nucleus by a straight line that is fitted to the measured shifts of 27 sites. How well it ranks similar crystals hasn't been tested.", "Spin–orbit coupling is left out, which can move the gradients at and beside In, Sn and Te. In our tests it moved some heavy elements' by next to nothing, and Bi's in Bi₂Se₃ by over half."], "caution": "Some of these results are doubtful; see the notes after them.", "values": {"sites": {"Sn1": {"isomer_shift_mm_per_s": 3.42, "quadrupole_splitting_mm_per_s": 0.14, "Vzz_1e21_V_per_m2": -1.64, "asymmetry": 0.07, "Vzz_axis": "towards a neighbouring Te"}, "Sn2": {"isomer_shift_mm_per_s": 3.42, "quadrupole_splitting_mm_per_s": -0.01}, "Sn3": {"isomer_shift_mm_per_s": 3.4, "quadrupole_splitting_mm_per_s": -0.04, "Vzz_1e21_V_per_m2": 0.48, "asymmetry": 0.16, "Vzz_axis": "at 81° to its shortest bond (to Te)"}}, "mean_isomer_shift_mm_per_s": 3.41}, "structure": {"cell": {"a": 7.705, "b": 13.36, "c": 7.73, "beta": 109.3}, "sites": [["In", "2a", 0, 0, 0], ["Sn", "2d", 0, 0.5, 0.5], ["Sn", "4g", 0, 0.3347, 0], ["Sn", "4h", 0, 0.1691, 0.5], ["Te", "4i", 0.2496, 0, 0.7502], ["Te", "8j", 0.2501, 0.3332, 0.7498]], "relaxed_in": "r²SCAN+rVV10", "starting_structure": "a calculated one from the Alexandria database"}, "ground_state": {"method": "r²SCAN+rVV10", "program": "dft", "energy_above_hull_meV_per_atom": 16, "magnetic_order": "none"}, "notes_on_the_results": {"notes": ["At Sn1, a coarser mesh of k-points changes the quadrupole splitting by 0.01 mm/s.", "At Sn2, a coarser mesh of k-points changes the quadrupole splitting by 0.01 mm/s.", "So its gradient, in 10²¹ V/m², isn't given as a value: Vzz = +0.150 at 55° to its shortest bond (to Te) and η = 0.20.", "By Löwdin's projections, Sn1's valence shell holds 1.86 s and 1.99 p electrons, of which the p orbital along the axis of Vzz holds 0.68 electrons, and the two across it 0.66 each on average; Sn2's valence shell holds 1.86 s and 1.98 p electrons, of which the p orbital along the axis of Vzz holds 0.66 electrons, and the two across it 0.66 each on average; Sn3's valence shell holds 1.86 s and 2.00 p electrons, of which the p orbital along the axis of Vzz holds 0.66 electrons, and the two across it 0.67 each on average. These counts move charge from anions to cations, so they compare only between sites with like neighbours, and to about 0.03 electron. In our tests an imbalance of under 0.2 electron followed the gradient poorly. In a few test crystals an s electron was worth about +3.6 mm/s of shift, and a p electron −0.4."]}, "run_times": {"this_property": ["r²SCAN+rVV10 single point with electric field gradients, 2 runs (12 atoms): 19 s (294 k-points) and 23 s (525 k-points) on 16 vCPUs (AMD EPYC).", "r²SCAN+rVV10 single point (12 atoms, 294 k-points): 40 s on 16 vCPUs (AMD EPYC).", "Together these used 22 vCPU-minutes."]}}